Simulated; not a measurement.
{"formula": "Y5InAl4", "space_group": "P4/mmm", "property": "relaxed structure and formation energy", "method": {"name": "r²SCAN", "program": "dft", "known_error": "On alloys and other crystals with few anions or none in our tests, it missed measured formation enthalpies by 0.05 eV per atom and volumes by 1.5% on average. Its competing phases and elements may have used any of our builds. Put on one zero, their energies agreed within 0.13 meV per atom in nine of ten, but about one magnetic run in fifty ended in another state."}, "notes": ["A learned potential took the relaxation's first steps, and DFT finished it. No distortion of lower symmetry was looked for, except any that an order of spins or orbitals brings, so the crystal may be unstable against one.", "The hull is built from a list of measured and predicted phases of these elements, in the same method. Most of those were relaxed by a learned potential and then loosely by DFT, which in a few left the potential's cell as it was.", "In our tests the cohesive energies of 22 transition metals missed by 0.4 eV per atom on average, and a compound carries its elements' errors in proportion.", "The states at the Fermi level are averaged over about 0.1 eV.", "A label such as Y1 counts that element's sites, in the structure's order.", "The formation energy is relative to hcp Y (ferromagnetic in r²SCAN, unlike the real metal; the moments lower that metal by about 40 meV per Y atom), tetragonal In and fcc Al.", "Our list of phases has no other structure of this formula, so none was compared."], "values": {"formation_energy_eV_per_atom": -0.468, "energy_above_hull_meV_per_atom": 54, "cohesive_energy_eV_per_atom": 4.2, "band_gap_eV": 0.0, "states_at_fermi_level_per_eV_per_atom": 0.35, "unenhanced_sommerfeld_coefficient_mJ_per_K2_per_mol_of_atoms": 0.82, "density_g_per_cm3": 4.61, "volume_Å3_per_atom": 24.03, "magnetic_order": "none", "dimensions_of_bonding": 3, "is_polar": false, "nearest_neighbours_Å": {"Y–Al": 3.12, "Y–In": 3.24}, "neighbours": {"Y1": "8 Al at 3.12 Å and 6 Y (2 at 3.58 and 4 at 3.61 Å)", "Y2": "8 Al (4 at 3.12 and 4 at 3.13 Å) and 6 Y (1 at 3.58, 4 at 3.61 and 1 at 3.63 Å)", "Y3": "4 Al at 3.14 Å, 4 In at 3.24 Å and 5 Y (4 at 3.61 and 1 at 3.63 Å)", "In": "8 Y at 3.24 Å and 4 In at 3.61 Å", "Al1": "8 Y at 3.12 Å", "Al2": "8 Y (4 at 3.13 and 4 at 3.14 Å)"}, "shortest_distances_of_other_pairs_Å": {"Al–Al": 3.58, "In–Al": 3.81}, "lowest_mixture_of_other_formulas": [{"formula": "YAl", "space_group": "Pbcm", "share_of_atoms": 0.6, "formation_energy_eV_per_atom": -0.479, "structure_is_by_analogy": true}, {"formula": "Y3In2", "space_group": "I4/mcm", "share_of_atoms": 0.25, "formation_energy_eV_per_atom": -0.592, "structure_is_by_analogy": true}, {"formula": "YAl2", "space_group": "Fd-3m", "share_of_atoms": 0.15, "formation_energy_eV_per_atom": -0.581, "structure_is_from": "the Materials Project"}], "energy_above_that_mixture_meV_per_atom": 54}, "structure": {"cell": {"a": 3.614, "c": 18.394}, "sites": [["Y", "1a", 0, 0, 0], ["Y", "2g", 0, 0, 0.1946], ["Y", "2g", 0, 0, 0.3919], ["In", "1d", 0.5, 0.5, 0.5], ["Al", "2h", 0.5, 0.5, 0.0972], ["Al", "2h", 0.5, 0.5, 0.2931]], "relaxed_in": "r²SCAN", "before_relaxation": {"source": "a calculated one from the Alexandria database", "space_group": "P4/mmm", "cell": {"a": 3.607, "c": 18.536}, "sites": [["Y", "1a", 0, 0, 0], ["Y", "2g", 0, 0, 0.1939], ["Y", "2g", 0, 0, 0.3906], ["In", "1d", 0.5, 0.5, 0.5], ["Al", "2h", 0.5, 0.5, 0.0968], ["Al", "2h", 0.5, 0.5, 0.2922]]}}, "notes_on_the_results": {"notes": ["The relaxed crystal is itself among the listed phases, one from Alexandria.", "No lower state came from starting with parallel or opposed spins."]}, "run_times": {"relaxation_and_ground_state": ["The learned potential PET-MAD, first guess at the structure, which DFT may not use (10 atoms): 12 s on 4 vCPUs (Intel Xeon).", "r²SCAN single point, 10 runs: from 7 s (10 atoms, 128 k-points, light settings) to 22 s (20 atoms, 64 k-points, spin-polarised, light settings) on 4 vCPUs (AMD EPYC), summing to 2.2 min.", "r²SCAN single point, 3 runs (20 atoms, spin-polarised, light settings): from 7 s (81 k-points) to 17 s (64 k-points) on 16 vCPUs (AMD EPYC), summing to 36 s.", "r²SCAN relaxation, 2 runs (10 atoms, 5 steps): 11 s (162 k-points) and 12 s (392 k-points) on 16 vCPUs (AMD EPYC).", "r²SCAN single point with band energies (10 atoms, 256 k-points, bands at 124 k-points): 7 s on 16 vCPUs (AMD EPYC).", "Together these used 27 vCPU-minutes."]}}